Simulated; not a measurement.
{"formula": "Cu2Au2Sn", "space_group": "P4/mbm", "property": "Bader charges", "method": {"name": "r²SCAN, with Bader's analysis of the density", "program": "our DFT code", "known_error": "In our tests on over 100 crystals, our DFT code's and VASP's mean charges of an element differed by 0.01 e in the median, and by about 0.3 e at most, in perchlorates, where our DFT code's match a calculation with all the electrons."}, "notes": ["A Bader charge is not an oxidation state: in a salt it's usually smaller, and in an alloy it also counts how the atoms share the space.", "Our own script averages the atoms' charges, and gives any maximum of the density on a bond between two like atoms of a non-metal or metalloid to those atoms.", "Electrons between the atoms, as in an electride, count as an atom's unless the density has a maximum there.", "The values leave out spin–orbit coupling."], "structure": {"cell": {"a": 7.413, "c": 3.046}, "sites": [["Cu", "4g", 0.1571, 0.6571, 0], ["Au", "4h", 0.3613, 0.8613, 0.5], ["Sn", "2b", 0, 0, 0.5]], "relaxed_in": "r²SCAN", "starting_structure": "a calculated one from the Alexandria database"}, "values": {"mean_charges_e": {"Cu": 0.32, "Au": -0.57, "Sn": 0.5}, "mean_basin_volumes_Å3": {"Cu": 12.0, "Au": 19.8, "Sn": 20.1}}, "ground_state": {"method": "r²SCAN", "program": "our DFT code", "energy_above_hull_meV_per_atom": 99, "magnetic_order": "none"}, "run_times": {"this_property": ["Our DFT code, r²SCAN single point with Bader charges (10 atoms, 500 k-points): 49 s on 4 vCPUs (Intel Xeon)."]}}